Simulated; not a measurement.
{"formula": "Mo4Fe3", "space_group": "P6/mmm", "property": "magnetocrystalline anisotropy and orbital moments", "method": {"name": "r²SCAN with spin–orbit coupling, in the projected form, by second variation, summed by tetrahedra, without the spins' canting", "program": "dft", "known_error": "On 20 ferromagnetic metals in our tests, given their measured structures and orders, it had the measured easy direction for 16 and the anisotropy constant within a factor of two for 10, but another order can reverse its sign. r²SCAN has no unique form for spins that can tilt. On 60 random magnets with small cells, in the DFT code but with smearing, older PAW data and coarser k-meshes, the spin–orbit part in its multicollinear form, which we trust less, differed from the projected form's by a median of 21%, and had the other sign for 6."}, "notes": ["The anisotropy is for 0 K, and includes the dipolar energy. We haven't tested the orbital moments against measurements.", "An element's sites are numbered as they come in the structure.", "The remaining notes are on the crystal's structure and ground state.", "r²SCAN puts the magnetic metals Cr, Fe and Co too low in energy beside many of their compounds, so one that has been made can seem unstable, most of all where that element is among its competing phases.", "r²SCAN can give a metal moments that are too large, or that the real one lacks, and can choose the wrong order."], "structure": {"cell": {"a": 4.788, "c": 4.855}, "sites": [["Mo", "2c", "1/3", "2/3", 0], ["Mo", "2e", 0, 0, 0.2415], ["Fe", "3g", 0.5, 0, 0.5]], "relaxed_in": "r²SCAN", "starting_structure": "a calculated one from the Alexandria database"}, "values": {"anisotropy_constant_MJ_per_m3": 5.93, "anisotropy_energy_meV_per_magnetic_atom": 1.2, "easy_axis": "c", "direction_is_clear_of_the_k_point_error": true, "orbital_moments_μB": {"spins along c": {"Mo2": -0.015, "Fe": 0.094}, "spins along a": {"Mo2": -0.002, "Fe": 0.06}}}, "ground_state": {"method": "r²SCAN", "program": "dft", "energy_above_hull_meV_per_atom": 137, "magnetic_order": "antiferromagnetic"}, "notes_on_the_results": {"notes": ["In the calculated order, spins are parallel out to 4.79 Å, and opposed in all of the Fe–Fe pairs at 4.86 Å and in all at 5.41 Å. The real crystal's pattern can be another.", "Spin–orbit coupling is added to the collinear state by second variation. In r²SCAN the spin moments within atomic spheres are Fe ±2.39 μB.", "The easy axis is c. Spins at right angles to it, along a, cost 1.19 meV per magnetic atom more, so K = 5.93 MJ/m³, to within about 0.86 from the k-points and how they are summed.", "In meV per magnetic atom, the energy along a less that along c is made of +0.96 from spin–orbit coupling in second variation with smearing, +0.35 from removing the smearing and −0.12 from the dipolar fields between the atoms (without a sample's shape). Half the change in each element's spin–orbit energy is Mo +0.23, Fe +0.64. That splits what two elements cause together equally between them, and would add up to the first part if second order were exact.", "Orbital moments are means over a site's atoms, projected on orthogonalised (Löwdin) atomic orbitals, in second variation, and positive where parallel to the atom's spin.", "The dipolar part is summed over the spin density of the run without spin–orbit coupling. It leaves out each atom's field on itself, taking an atom to be all the points that lie nearest to it.", "In its projected form, r²SCAN sees the spin density only along the direction that is being tested, so a tilt of the spins away from that direction has no exchange field. Symmetry lets the spins cant when they lie along some of these directions. The projected form leaves out the energy of that canting, which can exceed the whole anisotropy, and reverse its sign.", "The finest k-mesh has 6,912 points. The directions' energies are summed on it by tetrahedra, which have no smearing but converge more slowly with the k-mesh. The density, the spin and orbital moments and the elements' shares have a Gaussian smearing of 0.1 eV. The PAW data and the cutoff, of 561 eV, are the defaults of the DFT code."]}, "run_times": {"this_property": ["r²SCAN single point (14 atoms, 256 k-points, spin-polarised): 58 s on 4 vCPUs (Intel Xeon).", "NumPy and SciPy, dipolar sum over the spin density: 15 s on 4 vCPUs (Intel Xeon).", "r²SCAN single point with force-theorem magnetic anisotropy, continued from the converged state, 2 runs (14 atoms, 256 k-points, spin-polarised): 8.4 min (2,048-point k-mesh for the non-self-consistent bands) and 32 min (6,912-point k-mesh for the non-self-consistent bands) on 4 vCPUs (Intel Xeon).", "Together these used 2.7 vCPU-hours."]}}